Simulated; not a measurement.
{"formula": "Cs2MgFe(CN)6", "space_group": "Fm-3m", "property": "Seebeck coefficient against doping and temperature", "of": {"carriers": "electrons"}, "method": {"name": "Boltzmann equation at a constant relaxation time, on r²SCAN's bands with spin–orbit coupling", "program": "The DFT code and BoltzTraP2 26.3.1", "known_error": "In our only tests with gaps over 1 eV in r²SCAN, on three oxides and TiCoSb, whose gaps reach 2.2 eV, it fell short of all 14 measured coefficients, typically by a third."}, "notes": ["BoltzTraP2 interpolated the bands from 38 k-points that symmetry leaves distinct, and misses further points near the edges by about 2 meV.", "Each mass is that of one parabolic band with as many electrons and the same conductivity or Seebeck coefficient.", "While one sign of carrier conducts, the coefficient depends on how the relaxation time changes with energy, and not on its length. The second set of values has scattering in proportion to the density of states, which in doped crystals missed measurements by more, nearly always falling short, and sometimes had the wrong sign.", "Doping only moves the Fermi level in the static crystal's bands, which is crude at 10²¹ per cm³. Phonon drag and polarons are left out, and whether the crystal can be so doped or so heated isn't calculated.", "The remaining notes are on the crystal's structure and ground state.", "The gap in r²SCAN is typically 20 to 30% too narrow, by our tests."], "caution": "Some of these results are doubtful; see the notes after them.", "structure": {"cell": {"a": 10.385}, "sites": [["Cs", "8c", 0.25, 0.25, 0.25], ["Mg", "4a", 0, 0, 0], ["Fe", "4b", 0.5, 0.5, 0.5], ["C", "24e", 0.3192, 0, 0], ["N", "24e", 0.2068, 0, 0]], "relaxed_in": "r²SCAN", "starting_structure": "a calculated one from the Materials Project"}, "values": {"net_doping_per_cm3": [1e+18, 1e+19, 1e+20, 1e+21], "seebeck_coefficient_microvolt_per_K": {"300 K": [-717, -520, -328, -164], "600 K": [-824, -626, -429, -237], "900 K": [-868, -670, -472, -276]}, "seebeck_coefficient_with_scattering_by_density_of_states_microvolt_per_K": {"300 K": [-605, -407, -219, -88], "600 K": [-739, -541, -345, -168], "900 K": [-815, -617, -420, -232]}, "conductivity_over_relaxation_time_1e18_per_ohm_m_s": {"300 K": [0.01, 0.1, 1.0, 9.8], "600 K": [0.0086, 0.086, 0.86, 8.2], "900 K": [0.0072, 0.072, 0.71, 6.9]}, "fermi_level_above_the_conduction_band_bottom_eV": {"300 K": [-0.14, -0.08, -0.02, 0.06], "600 K": [-0.36, -0.24, -0.12, 0.01], "900 K": [-0.6, -0.42, -0.24, -0.05]}, "conductivity_mass_in_electron_masses": {"300 K": [2.7, 2.7, 2.7, 2.9], "600 K": [3.3, 3.3, 3.3, 3.4], "900 K": [3.9, 3.9, 3.9, 4.1]}, "seebeck_mass_in_electron_masses": {"300 K": [5.7, 5.7, 5.9, 6.9], "600 K": [6.5, 6.5, 6.5, 6.6], "900 K": [6.1, 6.1, 6.1, 6.0]}, "highest_power_factor_over_relaxation_time_1e10_W_per_m_K2_s": {"300 K": 26, "600 K": 46, "900 K": 52}, "doping_at_that_power_factor_per_cm3": {"300 K": 1e+21, "600 K": 1e+21, "900 K": 1e+21}, "seebeck_coefficient_at_that_power_factor_microvolt_per_K": {"300 K": -164, "600 K": -237, "900 K": -276}, "gap_of_these_bands_eV": 4.57}, "ground_state": {"method": "r²SCAN", "program": "dft", "energy_above_hull_meV_per_atom": 0, "magnetic_order": "none"}, "notes_on_the_results": {"notes": ["The bands have a gap of 4.57 eV, against a gap of 4.62 eV without spin–orbit coupling.", "Within 0.3 eV of their bottom, the conduction bands have minima at Γ (one valley, shared by 2 bands) and at Γ (one valley, shared by 3 bands, 0.05 eV higher).", "The highest power factor is sought among the dopings of 10¹⁷ to 10²¹ per cm³ that give the coefficient the carriers' own sign, and leave the Fermi level within 0.5 eV of the gap. At 300, 600 and 900 K it is still rising at one of those limits."]}, "run_times": {"this_property": ["r²SCAN+SOC single point with band energies, 2 runs (16 atoms, 3×3×3 k-mesh): 8 s (bands at 10 k-points) and 15 s (bands at 64 k-points) on 16 vCPUs (AMD EPYC).", "BoltzTraP2, band interpolation and Boltzmann transport (16 atoms, 12 bands, 38 irreducible k-points): 4 s on 4 vCPUs (AMD EPYC).", "BoltzTraP2, band interpolation and search for valleys (16 atoms, 12 bands, 38 irreducible k-points): 2 s on 4 vCPUs (AMD EPYC).", "Together these used 6.5 vCPU-minutes."]}}